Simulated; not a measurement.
{"formula": "Ag3VO4", "space_group": "C2/c", "property": "electronic permittivity and Born charges", "method": {"name": "HSE06 perturbation theory, with the ions held, on the structure from r²SCAN", "program": "dft", "known_error": "In our tests of HSE06 on 19 crystals without moments, the electronic permittivity was typically 2% from the measured one, and at worst 35% too low."}, "notes": ["The indices and the reflectance, at normal incidence, hold well below the gap and above the vibrations, and the polarisability is by Clausius and Mossotti's relation. A single permittivity is a mean over directions, and the single index and the reflectance follow from the mean electronic permittivity. The principal indices are listed lowest first, and the birefringence is their spread.", "Tensors have x along a and y in the plane of a and b, and a Born tensor is that of the atom at its site's listed position, with a row for each direction of the field. An element's sites are numbered in the structure's order.", "The structure's stability wasn't tested in HSE06.", "The remaining notes are on the crystal's structure and ground state.", "r²SCAN puts Cu's and Ag's filled d levels too high, so such a compound's gap is typically 0.8 to 1.5 eV too narrow, and can close."], "caution": "Some of these results are doubtful; see the notes after them.", "values": {"electronic_permittivity": 4.88, "refractive_index": 2.21, "principal_refractive_indices": [2.175, 2.176, 2.272], "birefringence": 0.097, "reflectance_below_the_gap": 0.142, "electronic_polarisability_Å3_per_formula_unit": 15.6, "electronic_permittivity_tensor": [[4.75, 0, 0.08], [0, 4.73, 0], [0.08, 0, 5.15]], "born_charges_e": [{"site": "Ag1", "mean": 1.38, "tensor": [[1.03, -0.17, -0.25], [-0.42, 1.58, -0.25], [-0.26, -0.04, 1.53]]}, {"site": "Ag2", "mean": 1.21, "tensor": [[1.13, -0.23, 0.06], [-0.01, 1.2, -0.26], [0.13, -0.09, 1.29]]}, {"site": "V", "mean": 4.15, "tensor": [[4.12, 0, 0.14], [0, 3.68, 0], [0.3, 0, 4.66]]}, {"site": "O1", "mean": -2.03, "tensor": [[-1.13, 0.23, -0.41], [0.22, -2.09, 0.88], [-0.42, 1.52, -2.88]]}, {"site": "O2", "mean": -1.94, "tensor": [[-2.57, 0.97, 0.41], [0.89, -1.74, -0.24], [0.27, -0.03, -1.51]]}]}, "structure": {"cell": {"a": 10.083, "b": 4.986, "c": 10.202, "beta": 115.64}, "sites": [["Ag", "4a", 0, 0, 0], ["Ag", "8f", 0.2378, 0.4528, 0.0945], ["V", "4e", 0, 0.5358, 0.25], ["O", "8f", 0.0931, 0.3329, 0.3979], ["O", "8f", 0.1207, 0.2653, 0.7127]], "relaxed_in": "r²SCAN", "starting_structure": "a measured one from the Crystallography Open Database"}, "ground_state": {"method": "r²SCAN", "program": "dft", "energy_above_hull_meV_per_atom": 0, "magnetic_order": "none"}, "notes_on_the_results": {"notes": ["Where the gap without exact exchange is narrow or closed, as it is here, HSE06's electronic permittivity can be far off."]}, "run_times": {"this_property": ["HSE06 single point (16 atoms, 50 k-points): 29 s on 16 vCPUs (AMD EPYC).", "HSE06 DFPT permittivity and Born charges with their ground state (16 atoms, 50 k-points, 256-point k-mesh for the field's response in a reduced basis, 18-point k-mesh for the exact exchange in that response): 58 min on 32 vCPUs (AMD EPYC).", "Together these used 31 vCPU-hours."]}}